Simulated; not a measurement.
{"formula": "C12H24Br2CaN6O7", "space_group": "C2", "property": "relaxed structure and formation energy", "method": {"name": "r²SCAN+rVV10", "program": "dft", "known_error": "On molecular and organic crystals with hydrogen in our tests, none with a Hubbard U, it put 14 formation energies 0.1 eV per atom below their measured enthalpies, and made volumes 5% too small, on average. Its competing phases and elements may have used one too. Put on one zero, their energies agreed within 0.13 meV per atom in nine of ten, but about one magnetic run in fifty ended in another state."}, "notes": ["The hull is built from a list of measured and predicted phases of these elements, in the same method. Most of those were relaxed by a learned potential and then loosely by DFT, which in a few left the potential's cell as it was.", "The formation energy leaves out zero-point energy, which matters with so much hydrogen, and in our tests those of compounds rich in N–H bonds lay 0.06 to 0.19 eV per atom below their measured enthalpies.", "An organic compound can lie far above the hull and still keep, since its bonds change only over high barriers.", "The groups are judged by their atoms' distances, and leave out bonds to metals.", "A label such as C1 counts that element's sites, in the structure's order.", "The formation energy is relative to fcc Ca, graphite, O₂ molecules, N₂ molecules, H₂ molecules and solid Br₂.", "Our list of phases has no other structure of this formula, so none was compared.", "The gap in r²SCAN+rVV10 is typically 20 to 30% too narrow, by our tests."], "structure": {"cell": {"a": 20.806, "b": 5.025, "c": 10.994, "beta": 116.54}, "sites": [["Ca", "2a", 0, 0.0146, 0], ["C", "4c", 0.0744, 0.5194, 0.9181], ["C", "4c", 0.099, 0.39, 0.8201], ["C", "4c", 0.1791, 0.325, 0.8983], ["C", "4c", 0.2107, 0.2025, 0.8143], ["C", "4c", 0.2244, 0.9172, 0.6811], ["C", "4c", 0.2305, 0.7824, 0.2018], ["O", "2b", 0, 0.9662, 0.5], ["O", "4c", 0.0603, 0.7636, 0.9036], ["O", "4c", 0.0727, 0.3703, 0.008], ["O", "4c", 0.0903, 0.9436, 0.226], ["N", "4c", 0.0858, 0.5706, 0.7049], ["N", "4c", 0.1832, 0.9729, 0.7408], ["N", "4c", 0.2229, 0.5986, 0.2864], ["H", "4c", 0.0331, 0.0832, 0.4856], ["H", "4c", 0.0341, 0.6406, 0.6613], ["H", "4c", 0.0685, 0.2072, 0.7794], ["H", "4c", 0.0791, 0.7987, 0.2724], ["H", "4c", 0.0991, 0.0962, 0.2868], ["H", "4c", 0.0934, 0.4761, 0.6292], ["H", "4c", 0.1207, 0.7386, 0.7316], ["H", "4c", 0.1839, 0.1915, 0.9805], ["H", "4c", 0.1832, 0.5956, 0.316], ["H", "4c", 0.1934, 0.9454, 0.1607], ["H", "4c", 0.2083, 0.5067, 0.9456], ["H", "4c", 0.2173, 0.7507, 0.6142], ["Br", "4c", 0.0981, 0.4331, 0.4187]], "relaxed_in": "r²SCAN+rVV10", "before_relaxation": {"source": "a measured one from the Crystallography Open Database", "space_group": "C2", "cell": {"a": 20.919, "b": 5.126, "c": 11.118, "beta": 115.05}, "sites": [["Ca", "2a", 0, 0, 0], ["C", "4c", 0.0739, 0.5045, 0.918], ["C", "4c", 0.0997, 0.3883, 0.8199], ["C", "4c", 0.1784, 0.3253, 0.8931], ["C", "4c", 0.2108, 0.2083, 0.81], ["C", "4c", 0.2235, 0.9323, 0.6775], ["C", "4c", 0.232, 0.7765, 0.2074], ["O", "2b", 0, 0.9713, 0.5], ["O", "4c", 0.0617, 0.7468, 0.9081], ["O", "4c", 0.0709, 0.3513, 0.0003], ["O", "4c", 0.0847, 0.9652, 0.224], ["N", "4c", 0.0863, 0.5714, 0.7074], ["N", "4c", 0.1828, 0.9803, 0.7382], ["N", "4c", 0.2239, 0.5986, 0.2915], ["H", "4c", 0.03, 0.0813, 0.482], ["H", "4c", 0.0416, 0.6239, 0.6726], ["H", "4c", 0.0739, 0.2258, 0.7843], ["H", "4c", 0.0743, 0.8432, 0.2601], ["H", "4c", 0.0932, 0.0959, 0.286], ["H", "4c", 0.0954, 0.4908, 0.6455], ["H", "4c", 0.1146, 0.7093, 0.7375], ["H", "4c", 0.1849, 0.2061, 0.9651], ["H", "4c", 0.1916, 0.5946, 0.3201], ["H", "4c", 0.203, 0.9192, 0.1693], ["H", "4c", 0.2035, 0.4849, 0.9322], ["H", "4c", 0.2159, 0.7941, 0.6186], ["Br", "4c", 0.0976, 0.451, 0.4182]]}}, "values": {"formation_energy_eV_per_atom": -0.588, "energy_above_hull_meV_per_atom": 126, "cohesive_energy_eV_per_atom": 4.48, "band_gap_eV": 4.82, "gap_is_direct": false, "least_direct_gap_eV": 4.95, "density_g_per_cm3": 1.82, "volume_Å3_per_atom": 9.89, "magnetic_order": "none", "covalent_groups_of_non_metals_per_formula_unit": {"C6H9N3O2": 2, "H2O": 3}, "dimensions_of_bonding": 1, "is_polar": true, "nearest_neighbours_Å": {"O–H": 0.97, "N–H": 1.01, "C–H": 1.08, "C–O": 1.25, "C–N": 1.32, "C–C": 1.37, "H–Br": 2.24, "Ca–O": 2.32}, "neighbours": {"Ca": "6 O (2 at 2.32, 2 at 2.34 and 2 at 2.38 Å)", "C1": "2 O at 1.25 and 1.26 Å (127° apart) and 1 C at 1.53 Å", "C2": "1 H at 1.09 Å, 1 N at 1.48 Å and 2 C at 1.53 Å", "C3": "2 H at 1.09 Å (107° apart) and 2 C at 1.49 and 1.53 Å (C–C–C 114°)", "C4": "2 C at 1.37 and 1.49 Å and 1 N at 1.38 Å", "C5": "1 H at 1.08 Å and 2 N at 1.32 and 1.35 Å (N–C–N 111°)", "C6": "1 H at 1.08 Å, 1 N at 1.37 Å and 1 C at 1.37 Å (N–C–C 106°)", "O1": "2 H at 0.97 Å (106° apart)", "O2 and O3": "1 C at 1.25 to 1.26 Å and 1 Ca at 2.32 to 2.34 Å", "O4": "2 H at 0.98 Å (104° apart) and 1 Ca at 2.38 Å", "N1": "3 H (1 at 1.02, 1 at 1.03 and 1 at 1.07 Å) and 1 C at 1.48 Å", "N2": "2 C at 1.32 and 1.38 Å (106° apart)", "N3": "1 H at 1.01 Å and 2 C at 1.35 and 1.37 Å (C–N–C 108°)", "H1": "1 O at 0.97 Å, facing 1 Br at 2.52 Å (O–H···Br 169°)", "H2 and H9": "1 N at 1.01 to 1.02 Å, facing 1 O at 2.28 to 2.46 Å (N–H···O 118 to 121°)", "H3, H8, H10, H11 and H12": "1 C at 1.08 to 1.09 Å", "H4": "1 O at 0.98 Å, facing 1 Br at 2.36 Å (O–H···Br 159°)", "H5": "1 O at 0.98 Å, facing 1 Br at 2.24 Å (O–H···Br 169°)", "H6": "1 N at 1.03 Å, facing 1 Br at 2.37 Å (N–H···Br 157°)", "H7": "1 N at 1.07 Å, facing 1 N at 1.72 Å (N–H···N 164°)", "Br": "1 H at 2.24 Å"}, "lowest_mixture_of_other_formulas": [{"formula": "NH3·H2O", "space_group": "Pbca", "share_of_atoms": 0.269, "formation_energy_eV_per_atom": -0.675}, {"formula": "NH4Br", "space_group": "P-43m", "share_of_atoms": 0.231, "formation_energy_eV_per_atom": -0.6, "structure_is_from": "the Materials Project"}, {"formula": "NH4CH2O2N", "space_group": "Ibam", "share_of_atoms": 0.211, "formation_energy_eV_per_atom": -0.731, "structure_is_from": "the Materials Project"}, {"formula": "C", "share_of_atoms": 0.192}, {"formula": "CaCO3", "space_group": "Pnma", "share_of_atoms": 0.096, "formation_energy_eV_per_atom": -2.484, "structure_is_from": "the Materials Project"}], "energy_above_that_mixture_meV_per_atom": 126}, "measured": ["Measured at 295 K: a = 20.919 Å, b = 5.126 Å, c = 11.118 Å and β = 115.05° (Shemchuk et al., CrystEngComm, 2017; COD 7229219). The relaxed volume is 4.8% smaller. In the measured cell, the relaxed fractional coordinates put every atom but H within 0.16 Å of its measured place, and every H within 0.27 Å. A measured place of H is often rough, above all where it was found with X-rays, which hardly see H and put it too near the atom that it is bonded to."], "notes_on_the_results": {"notes": ["DFT reaches this structure both by itself and after a learned potential has taken the relaxation's first steps. No distortion of lower symmetry was looked for, except any that an order of spins or orbitals brings, so the crystal may be unstable against one.", "The strongest bonds, judged by their lengths, form chains, separate H₂O groups and single Br atoms, and the shortest contact between those is H–H at 2.22 Å. That joins two of one kind of part, and not parts of different kinds. Between atoms other than H it is O–N at 2.94 Å.", "No moments survive from a start with parallel spins.", "The band gap is indirect, from the zone-boundary point k = (0.5, 0.5, 0) to Γ. The least direct gap lies at a point near k = (0.08, 0.52, −0.01). Here k is in the reciprocal axes of the conventional cell."]}, "run_times": {"relaxation_and_ground_state": ["The learned potential PET-MAD, first guess at the structure, which DFT may not use (52 atoms): 30 s on 4 vCPUs (AMD EPYC).", "r²SCAN+rVV10 single point, 2 runs (52 atoms, 20 k-points, spin-polarised): 19 s each on 16 vCPUs (AMD EPYC).", "r²SCAN+rVV10 relaxation, 4 runs (52 atoms): from 15 s (16 k-points, 5 steps) to 45 s (20 k-points, 14 steps) on 16 vCPUs (AMD EPYC), summing to 1.9 min.", "r²SCAN+rVV10 single point with band energies, 3 runs (52 atoms, 20 k-points): from 19 s (bands at 28 k-points) to 35 s (bands at 61 k-points) on 16 vCPUs (AMD EPYC), summing to 75 s.", "Together these used 63 vCPU-minutes."]}}